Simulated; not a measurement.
{"formula": "Ti4Pd4Au", "space_group": "I4/mmm", "property": "optical response and colour of a metal", "method": {"name": "r²SCAN", "program": "dft", "known_error": "In our tests on 21 metals, its reflectance near 633 nm missed the measured one by 4 percentage points in the median, but by 19 to 28 in copper, TiN and AuAl₂, and in an earlier test by 38 in VN."}, "notes": ["The spectrum is that of independent particles, without local fields or spin–orbit coupling. The free electrons' damping isn't calculated, but taken as 0.1 eV. The transitions between bands are smeared by 0.1 eV, and their lifetimes, which would smooth peaks and dips, are left out.", "A reflectance is a flat surface's at normal incidence, and the colour is that of its mirror reflection in daylight. They and ε are means over polarisations. The film is free-standing and has that mean ε, and the sunlight is AM1.5G. The sphere is far smaller than the wavelength, and a value for a range is a mean over photon energy. The dip is the lowest clear local minimum from 390 to 750 nm, and its place is only rough.", "These are the figures of the magnetic order that is given, and can change much with that order. The plasma energy and colour can be far off if the moments are false.", "The lowest plasmon is taken as the first energy at which ε₁ rises through zero with an ε₂ under 2, or under 5 if that zero is sharp. The strongest peak of energy loss can lie far higher. Over 8 eV ε₁ often grazes zero, so the plasmon can be many eV wide, and another zero could have counted. Its energy hasn't been tested against measurement."], "caution": "The crystal's structure or ground state is in some doubt; see the notes after the results.", "values": {"unscreened_plasma_energy_of_free_electrons_eV": 2.79, "least_unscreened_plasma_energy_over_polarisations_eV": 2.7, "polarisation_of_plasmon_and_onset": "none, as they are those of the mean ε", "lowest_plasmon_eV": 10.58, "interband_onset_eV": null, "reflectance_percent": {"450 nm": 54, "550 nm": 55, "633 nm": 53, "650 nm": 53}, "permittivity_at_633_nm": {"ε1": 6.5, "ε2": 25}, "dip_in_reflectance": {"wavelength_nm": 670, "reflectance_percent": 53}, "interband_ε2": {"0.5 eV": 68, "0.75 eV": 44, "1 eV": 38, "1.25 eV": 31, "1.5 eV": 28, "2 eV": 25, "3 eV": 20, "5 eV": 8.5}, "colour_CIELAB": {"L*": 79, "a*": -1, "b*": 0, "C*": 1}, "sunlight_absorbed_by_an_opaque_piece_percent": 42, "daylight_through_a_10_nm_film_percent": 17, "width_of_hyperbolic_range_eV": 0.0, "absorption_of_a_small_sphere_in_water_um2_per_um3": {"400 to 700 nm": 11, "700 to 1350 nm": 4.6}, "mean_interband_ε2_from_800_to_2500_nm": 39}, "structure": {"cell": {"a": 8.435, "c": 3.959}, "sites": [["Ti", "8i", 0.3289, 0, 0], ["Pd", "8h", 0.3305, 0.3305, 0], ["Au", "2a", 0, 0, 0]], "relaxed_in": "r²SCAN", "starting_structure": "a calculated one from the Alexandria database"}, "ground_state": {"method": "r²SCAN", "program": "dft", "energy_above_hull_meV_per_atom": 92, "magnetic_order": "ferromagnetic", "kind_of_order_is_decided_in_this_method": false}, "notes_on_the_results": {"notes": ["The free electrons' plasma energy is 2.79 eV (2.8 across c and 2.7 along c). The mean ε₁ first rises through zero at 0.76 eV, but with an ε₂ of 46 that is too damped to count as a plasmon. The lowest zero that is sharp, or has little loss, is the plasmon at 10.58 eV.", "The mean ε₂ of the transitions between bands is already over 1 at 0.3 eV, the lowest energy that is looked at, so no onset is given. A clear window, in which it stays under 1 just above the plasmon, is looked for only where the plasmon lies under 5 eV.", "At 633 nm, by axis, ε is 6.3 + 20i across c and 6.9 + 36i along c. Depending on the polarisation, it reflects 50% across c and 60% along c, a contrast of 10 points.", "The absorption of a small sphere of it in water has no strong, clear peak between 0.5 and 5 eV, but rises to 59 μm² per μm³ by 5 eV. The sphere's plasmon needs ε₁ near −3.5 and a small ε₂.", "From 0.45 eV to 1.40 eV, ε₁ is negative for one polarisation and positive for another, and that is the widest of several such stretches. But to count as hyperbolic it has to be larger in size than ε₂ in both, and no such range is 0.05 eV wide. Within that stretch it comes nearest at 0.56 eV, where ε is −16 + 76i across c and 9.2 + 40i along c.", "The remaining notes are on the crystal's structure and ground state.", "The magnetic order is undecided, since the lowest states are too close to rank with confidence. DFT often gives a metal weak moments that the real one lacks, so this one's may not be real."]}, "run_times": {"this_property": ["r²SCAN single point with independent-particle optics (9 atoms, 648 k-points, 156 bands, k·p interpolation between the k-points, spin-polarised): 6.2 min on 4 vCPUs (Intel Xeon)."]}}